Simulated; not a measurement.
{"formula": "MgGeO3", "space_group": "Cmcm", "property": "point defect", "of": {"defect": "Mg on Ge's site"}, "method": {"name": "r²SCAN supercell at one k-point, searched from several starting structures in PBEsol, relaxed in VASP, given its energies by single points in our DFT code, corrected for its size, and set against HSE06's band edges", "program": "VASP 6.6.1 for the supercells' structures, with our DFT code for their energies, our DFT code for the band edges and the permittivity, and pydefect 0.10.1 for the correction", "known_error": "This sort of defect wasn't checked systematically, but donors' levels deeper than 0.1 eV were 0.4 eV from measured ones on average, and anion vacancies' 0.6 eV, and localised holes were up to 0.8 eV too deep; formation energies were 0.5 eV off for Schottky and Frenkel pairs, nearly all in halides, and a like calculation of neutral oxygen vacancies was 0.8 eV off. All those tests but the oxygen vacancies' had VASP's energies for the supercells, and not our DFT code's. The cells weren't relaxed again in our DFT code, which would usually change the energies only slightly. A capture's relaxation and emission peak are more sensitive to that."}, "notes": ["Charges from +2 to −2 were calculated, in a supercell of 120 atoms whose images lie 10.9 Å apart. There, at one mean-value k-point, away from Γ, VASP relaxed 21 defect structures with PBEsol, and then, with r²SCAN, the best at each charge that the defect held. A relaxation stops, often at its first step in the second functional, once it is predicted to gain under 4 meV more in the first or 8 meV in the second, and that gain is counted. One that runs out of steps may have up to 50 meV left. The size correction (after Kumagai and Oba) uses a static permittivity of 11 to 36 by axis.", "Each charge's spin was chosen at a k-point that splits degenerate levels, and in PBEsol unless another came close there, so a higher one may be the true one. Only the nearest neighbours are listed, so longer bonds may be left out. HSE06 often makes so wide a gap too narrow, by a few tenths of an eV or, in the widest, by over 2 eV, so levels may lie further from one edge or both than is given, and one just inside the true gap may be missed. The edges' error also passes into the formation energies of charged states, and of those with a shallow or localised carrier.", "The remaining notes are on the crystal's structure and ground state.", "The gap in r²SCAN is typically 20 to 30% too narrow, by our tests."], "caution": "Some of these results are doubtful; see the notes after them.", "structure": {"cell": {"a": 2.809, "b": 9.342, "c": 6.931}, "sites": [["Mg", "4c", 0, 0.26, 0.25], ["Ge", "4a", 0, 0, 0], ["O", "4c", 0, 0.9169, 0.25], ["O", "8f", 0, 0.3691, 0.5599]], "relaxed_in": "r²SCAN", "starting_structure": "a calculated one from the Materials Project"}, "values": {"host_band_gap_eV": 4.73, "stable_charges": [-1, -2], "further_charges_may_be_stable": true, "transition_levels": [{"charges": "-1/-2", "above_valence_band_eV": 1.81, "below_conduction_band_eV": 2.92, "kind": "hole localised at the defect"}], "formation_energy_with_fermi_level_at_valence_band_top_eV": {"-1": 4.3, "-2": 6.11}, "formation_energy_with_fermi_level_in_mid_gap_eV": 1.38, "growth_for_these_energies": {"favours_the_defect": "most", "chemical_potentials_from_elements_at_0_K_eV": {"Mg": -5.16, "Ge": -3.25}, "in_equilibrium_with": ["the phases into which the crystal would decompose, in its place", "O₂ gas at 1000 K and 1 bar", "solid GeO₂ from the Materials Project", "solid Mg₂GeO₄ from the Materials Project"]}, "opposite_growth": {"chemical_potentials_from_elements_at_0_K_eV": {"Mg": -3.53, "Ge": 0.0}, "in_equilibrium_with": ["the phases into which the crystal would decompose, in its place", "elemental Ge", "solid GeO₂ from the Materials Project", "solid Mg₂GeO₄ from the Materials Project"], "adds_to_formation_energy_eV": 1.63}, "unpaired_electrons": {"-1": 1, "-2": 0}, "capture_of_a_carrier": {"charge_before": -1, "captures": "electron", "zero_phonon_line_eV": 2.92, "relaxation_energy_eV": 1.44, "mean_phonon_energy_meV": 66, "huang_rhys_factor": 21.9, "classical_barrier_to_nonradiative_capture_eV": 0.38, "emission_peak_if_radiative_eV": 1.48, "emission_width_at_300_K_eV": 0.78}}, "ground_state": {"method": "r²SCAN", "program": "our DFT code", "energy_above_hull_meV_per_atom": 140, "magnetic_order": "none"}, "notes_on_the_results": {"notes": ["Aligned by the mean electrostatic potential, HSE06's valence-band top lies 0.85 eV below r²SCAN's, and its conduction-band bottom 0.23 eV above r²SCAN's, whose gap is 3.65 eV with the supercell's settings. Unless it is said below, a deep level stays put while those edges move, so its depth changes by that edge's shift.", "The formation energies and levels are from single points in our DFT code with r²SCAN, at the same k-point, on the structures that VASP relaxed: the perfect cell's and the defect's at charges of +2, +1, 0, −1 and −2, and also as the trapped hole distorts it. The elements' energies are our DFT code's too, as the chemical potentials are. The structures, the spins, the orbitals that decide which states count and the relaxation that follows a capture are VASP's. So are r²SCAN's own gap and band edges above, and the energy by which the perfect crystal traps a carrier, which therefore compares only roughly with the energies here.", "At the level (−1/−2) the hole is localised on a single O (one with 1 Ge and 4 Mg neighbours). Its energy is taken from the orbital that it empties, in the distorted cell with that orbital filled, since r²SCAN would spread it out, and moves with the valence-band top from r²SCAN to HSE06.", "At a charge of −2, it has 6 O at 1.99 to 2.05 Å, where Ge had 6 O at 1.91 Å. At a charge of +1, with three unpaired electrons and 83% of the atoms' spin on six O, it has 6 O at 1.98 to 2.10 Å, where Ge had 6 O at 1.91 Å. At a charge of +2, with four unpaired electrons and 83% of the atoms' spin on eight O, it has 6 O at 1.97 to 2.08 Å, where Ge had 6 O at 1.91 Å. At a charge of −1 the defect has the localised hole. 67% of its orbital is on one O, with 19% on another O nearby. The first O's bond to Ge, of 1.86 Å, lengthens by 0.10 Å, and its 4 bonds to Mg, of 2.05 to 2.25 Å, lengthen by between 0.01 and 0.61 Å. The O moves 0.26 Å relative to those neighbours.", "These energies put the crystal 132 meV per atom above its competing phases of other formulas, so it is taken as level with them, which narrows the chemical potentials' range or fixes them.", "At a charge of −1 the defect can capture an electron from the conduction-band bottom, which frees 2.92 eV. The atoms then move, by 2.9 amu^½ Å in mass-weighted distance, and give 1.44 eV to phonons, so the emission peaks at 1.48 eV. Of that relaxation, 0.41 eV is the correction for the cell's size, mostly for the ions' polarisation beyond it. The motion and its forces are only those within the cell. By the forces that set off that motion, the phonons' mean energy is 66 meV, and so the Huang–Rhys factor is 22. That makes the band 0.73 eV wide at half its height in the cold, and 0.78 eV at 300 K. The two states' parabolas cross 0.38 eV up, which is the classical barrier to capture without light. Any error in HSE06's gap passes into these energies. Stiff modes rule the phonons' mean energy, so the Huang–Rhys factor is a lower bound. In our tests in GaN, this method's emission peaks were 0.15 to 0.9 eV too low.", "The spin isn't settled, since with one unpaired electron the charge of +1 lies only about 0.01 eV higher than with three.", "At a charge of +1, but for the move of the valence-band top to HSE06's, holes are bound hardly more deeply than in the perfect crystal, if at all, and may lie on the host. So that charge isn't counted. By this method a hole also traps itself in the perfect crystal, by 0.98 eV, so no more than the rest of its depth binds it to the defect. Whether a charge more positive than −1 is stable isn't known, since that turns on an energy that this method can't give.", "These numbers aren't settled, and are only for information. With the Fermi level at the valence-band top, the formation energy came out at 1.48 eV at a charge of +2, 2.35 eV at +1 and 3.37 eV at 0. Counted from the valence-band top, the runs put the level (+2/+1) at 0.86 eV and the level (+1/−1) at 0.98 eV.", "O₂ is taken as no richer than at 1000 K and 1 bar, and all else is at 0 K. With the Fermi level less than 1.68 eV below the conduction-band bottom its energy is below zero, so it would form until it had pushed the Fermi level back. No growth is in equilibrium with so unstable a crystal. Its own atoms' chemical potentials are on average 0.13 eV higher than those that are used, and one element's may be many times that, which would shift the formation energies, but not the levels.", "The remaining notes are on the crystal's structure and ground state.", "The crystal lies 140 meV per atom above another structure of this formula, a measured one (COD 9000963) in space group C2/c."]}, "run_times": {"this_property": ["Our DFT code, r²SCAN single point, 8 runs: from 8 s (10 atoms, 120 k-points) to 1.9 min (120 atoms, 1 k-point, spin-polarised) on 4 vCPUs, summing to 8.1 min.", "Our DFT code, HSE06 single point with band energies (10 atoms, 81 k-points, bands at 4 k-points): 24 s on 16 vCPUs (AMD EPYC).", "Our DFT code, r²SCAN single point with band energies, 2 runs (10 atoms, 300 k-points): 7 s (bands at 22 k-points) and 18 s (bands at 4 k-points) on 4 vCPUs.", "Our DFT code, r²SCAN DFPT Γ-point phonons, permittivity and Born charges with their ground state (10 atoms, 120 k-points, further k-points of its own for the field's response): 12 s on 16 vCPUs (AMD EPYC).", "pydefect, finite-size charge corrections, 29 runs: 2 to 6 s each on 4 vCPUs (AMD EPYC), summing to 83 s.", "Its runs, timed or not, include those on the perfect crystal, and any on an element, but not those behind its hull of competing phases."]}}